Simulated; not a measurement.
{"formula": "BaVOF4", "space_group": "Fdd2", "property": "Raman spectrum", "method": {"name": "harmonic modes at Γ, from force constants by displacements in r²SCAN+U, and Born charges and Raman tensors by perturbation theory in PBEsol, with Placzek's formula for a powder's areas at 532 nm and 300 K, off resonance", "program": "The DFT code, with our own scripts for the modes, their symmetries and their areas", "known_error": "In our tests on 11 magnets with a gap, ten of them with a U, half of 62 measured Raman lines were met within 1.2%, and nine in ten within 3.8%."}, "notes": ["Strongest means of largest area. Widths aren't calculated, and a narrow line may stand taller.", "At third order the DFT code takes a magnet only in a GGA without a U, whose gap is usually far too narrow, and the response may then be several times too large. So the lines' areas, the permittivity and any longitudinal frequency are unsettled, and nothing that rests on them counts as a value.", "Only a few kinds of bond are examined in naming a mode's motion, so it may also stretch others.", "Scattering by magnons is left out.", "The remaining notes are on the crystal's structure and ground state.", "A real form can lie above another if it is made at high pressure or temperature. DFT can also misrank two forms, as r²SCAN puts rutile above anatase, and hcp Co above bcc.", "In our tests on five chlorides and bromides, the gap in r²SCAN with a U was up to 1.5 eV too narrow. We have tested no fluoride, whose gap may be several eV too narrow.", "r²SCAN+U can choose the wrong magnetic order, or give one to a crystal that really has none.", "A U can give moments to a compound with one d electron that really has none, as it does the metal SrVO₃, and VO₂, whose ions really pair."], "caution": "Some of these results are doubtful; see the notes after them.", "structure": {"cell": {"a": 7.869, "b": 27.661, "c": 7.36}, "sites": [["Ba", "16b", 0.0088, 0.1955, 0], ["V", "16b", -0.002, 0.1729, 0.5045], ["O", "16b", 0.0897, 0.4536, 0.8195], ["F", "16b", 0.0172, 0.1186, 0.6775], ["F", "16b", 0.0888, 0.2811, 0.8347], ["F", "16b", 0.083, 0.1376, 0.3018], ["F", "16b", 0.0861, 0.0493, 0.9205]], "relaxed_in": "r²SCAN+U (U = 1 eV on V)", "starting_structure": "a measured one from the Crystallography Open Database"}, "values": {"lines_allowed_by_symmetry": 81, "strongest_line_cm-1": null, "strongest_line_percent_of_area": null, "strongest_line_efficiency_1e-9_per_cm_per_sr": null, "total_efficiency_1e-9_per_cm_per_sr": null, "lines": [{"frequency_cm-1": 31, "symmetry": "B2", "area_percent_of_strongest": null, "kinetic_energy_and_motion": "Ba 48%, F 46%"}, {"frequency_cm-1": 32, "symmetry": "A1", "area_percent_of_strongest": null, "kinetic_energy_and_motion": "Ba 55%, F 24%, V 16%"}, {"frequency_cm-1": 41, "symmetry": "B1", "area_percent_of_strongest": null, "kinetic_energy_and_motion": "Ba 49%, F 34%, V 17%"}, {"frequency_cm-1": 52, "symmetry": "A2", "area_percent_of_strongest": null, "kinetic_energy_and_motion": "Ba 73%, F 22%"}, {"frequency_cm-1": 56, "symmetry": "B1", "area_percent_of_strongest": null, "kinetic_energy_and_motion": "F 47%, O 32%, Ba 17%"}, {"frequency_cm-1": 64, "symmetry": "A2", "area_percent_of_strongest": null, "kinetic_energy_and_motion": "Ba 60%, F 19%"}, {"frequency_cm-1": 66, "symmetry": "B2", "area_percent_of_strongest": null, "kinetic_energy_and_motion": "Ba 73%"}, {"frequency_cm-1": 71, "symmetry": "A2", "area_percent_of_strongest": null, "kinetic_energy_and_motion": "Ba 77%"}, {"frequency_cm-1": 74, "symmetry": "A1", "area_percent_of_strongest": null, "kinetic_energy_and_motion": "F 44%, Ba 33%, O 20%"}, {"frequency_cm-1": 83, "symmetry": "A1", "area_percent_of_strongest": null, "kinetic_energy_and_motion": "F 46%, Ba 45%"}, {"frequency_cm-1": 83, "symmetry": "B1", "area_percent_of_strongest": null, "kinetic_energy_and_motion": "F 54%, Ba 29%"}, {"frequency_cm-1": 86, "symmetry": "B2", "area_percent_of_strongest": null, "kinetic_energy_and_motion": "O 44%, F 34%, Ba 15%"}, {"frequency_cm-1": 96, "symmetry": "A1", "area_percent_of_strongest": null, "kinetic_energy_and_motion": "Ba 52%, F 29%"}, {"frequency_cm-1": 102, "symmetry": "A2", "area_percent_of_strongest": null, "kinetic_energy_and_motion": "F 61%, Ba 17%, V 17%"}, {"frequency_cm-1": 103, "symmetry": "B2", "area_percent_of_strongest": null, "kinetic_energy_and_motion": "Ba 68%, F 23%"}, {"frequency_cm-1": 114, "symmetry": "A2", "area_percent_of_strongest": null, "kinetic_energy_and_motion": "Ba 35%, O 31%, F 23%"}, {"frequency_cm-1": 116, "symmetry": "B1", "area_percent_of_strongest": null, "kinetic_energy_and_motion": "Ba 62%, F 26%"}, {"frequency_cm-1": 120, "symmetry": "B1", "area_percent_of_strongest": null, "kinetic_energy_and_motion": "Ba 51%, F 26%"}, {"frequency_cm-1": 125, "symmetry": "A1", "area_percent_of_strongest": null, "kinetic_energy_and_motion": "Ba 38%, F 37%"}, {"frequency_cm-1": 126, "symmetry": "B2", "area_percent_of_strongest": null, "kinetic_energy_and_motion": "F 30%, O 26%, Ba 23%"}, {"frequency_cm-1": 137, "symmetry": "A2", "area_percent_of_strongest": null, "kinetic_energy_and_motion": "V 34%, F 30%, Ba 18%"}, {"frequency_cm-1": 144, "symmetry": "B1", "area_percent_of_strongest": null, "kinetic_energy_and_motion": "F 64%, Ba 29%"}, {"frequency_cm-1": 153, "symmetry": "A1", "area_percent_of_strongest": null, "kinetic_energy_and_motion": "F 74%"}, {"frequency_cm-1": 153, "symmetry": "B1", "area_percent_of_strongest": null, "kinetic_energy_and_motion": "F 69%, O 27%"}, {"frequency_cm-1": 159, "symmetry": "B2", "area_percent_of_strongest": null, "kinetic_energy_and_motion": "F 51%, V 26%, Ba 15%"}, {"frequency_cm-1": 160, "symmetry": "A1", "area_percent_of_strongest": null, "kinetic_energy_and_motion": "F 81%, O 19%"}, {"frequency_cm-1": 163, "symmetry": "A2", "area_percent_of_strongest": null, "kinetic_energy_and_motion": "F 57%, V 23%"}, {"frequency_cm-1": 174, "symmetry": "B1", "area_percent_of_strongest": null, "kinetic_energy_and_motion": "F 70%, V 23%"}, {"frequency_cm-1": 174, "symmetry": "A1", "area_percent_of_strongest": null, "kinetic_energy_and_motion": "F 68%, V 22%"}, {"frequency_cm-1": 184, "symmetry": "B2", "area_percent_of_strongest": null, "kinetic_energy_and_motion": "F 62%, O 24%"}, {"frequency_cm-1": 191, "symmetry": "A2", "area_percent_of_strongest": null, "kinetic_energy_and_motion": "F 68%, O 18%"}, {"frequency_cm-1": 193, "symmetry": "A1", "area_percent_of_strongest": null, "kinetic_energy_and_motion": "F 91%"}, {"frequency_cm-1": 193, "symmetry": "B1", "area_percent_of_strongest": null, "kinetic_energy_and_motion": "F 92%"}, {"frequency_cm-1": 198, "symmetry": "B2", "area_percent_of_strongest": null, "kinetic_energy_and_motion": "F 84%"}, {"frequency_cm-1": 202, "symmetry": "B1", "area_percent_of_strongest": null, "kinetic_energy_and_motion": "F 52%, V 29%, O 18%"}, {"frequency_cm-1": 204, "symmetry": "A2", "area_percent_of_strongest": null, "kinetic_energy_and_motion": "F 88%"}, {"frequency_cm-1": 205, "symmetry": "A2", "area_percent_of_strongest": null, "kinetic_energy_and_motion": "F 72%, O 20%"}, {"frequency_cm-1": 207, "symmetry": "B2", "area_percent_of_strongest": null, "kinetic_energy_and_motion": "F 88%"}, {"frequency_cm-1": 209, "symmetry": "A1", "area_percent_of_strongest": null, "kinetic_energy_and_motion": "F 45%, V 29%, O 26%"}, {"frequency_cm-1": 219, "symmetry": "B2", "area_percent_of_strongest": null, "kinetic_energy_and_motion": "F 87%"}, {"frequency_cm-1": 223, "symmetry": "A2", "area_percent_of_strongest": null, "kinetic_energy_and_motion": "F 86%"}, {"frequency_cm-1": 252, "symmetry": "A1", "area_percent_of_strongest": null, "kinetic_energy_and_motion": "F 72%, V 16%"}, {"frequency_cm-1": 257, "symmetry": "B1", "area_percent_of_strongest": null, "kinetic_energy_and_motion": "F 72%, V 19%"}, {"frequency_cm-1": 271, "symmetry": "B2", "area_percent_of_strongest": null, "kinetic_energy_and_motion": "F 71%"}, {"frequency_cm-1": 273, "symmetry": "A1", "area_percent_of_strongest": null, "kinetic_energy_and_motion": "F 64%, O 35%"}, {"frequency_cm-1": 273, "symmetry": "B1", "area_percent_of_strongest": null, "kinetic_energy_and_motion": "F 63%, O 34%"}, {"frequency_cm-1": 285, "symmetry": "A2", "area_percent_of_strongest": null, "kinetic_energy_and_motion": "F 76%"}, {"frequency_cm-1": 296, "symmetry": "B1", "area_percent_of_strongest": null, "kinetic_energy_and_motion": "F 96%"}, {"frequency_cm-1": 299, "symmetry": "A1", "area_percent_of_strongest": null, "kinetic_energy_and_motion": "F 95%"}, {"frequency_cm-1": 306, "symmetry": "A2", "area_percent_of_strongest": null, "kinetic_energy_and_motion": "F 90%"}, {"frequency_cm-1": 314, "symmetry": "B2", "area_percent_of_strongest": null, "kinetic_energy_and_motion": "F 86%"}, {"frequency_cm-1": 323, "symmetry": "B2", "area_percent_of_strongest": null, "kinetic_energy_and_motion": "F 52%, O 27%, V 20%"}, {"frequency_cm-1": 327, "symmetry": "B2", "area_percent_of_strongest": null, "kinetic_energy_and_motion": "F 84%"}, {"frequency_cm-1": 329, "symmetry": "B1", "area_percent_of_strongest": null, "kinetic_energy_and_motion": "F 53%, O 26%, V 20%"}, {"frequency_cm-1": 329, "symmetry": "A2", "area_percent_of_strongest": null, "kinetic_energy_and_motion": "F 68%, O 20%"}, {"frequency_cm-1": 331, "symmetry": "A2", "area_percent_of_strongest": null, "kinetic_energy_and_motion": "F 69%, V 17%"}, {"frequency_cm-1": 332, "symmetry": "A1", "area_percent_of_strongest": null, "kinetic_energy_and_motion": "F 54%, O 25%, V 22%"}, {"frequency_cm-1": 344, "symmetry": "A2", "area_percent_of_strongest": null, "kinetic_energy_and_motion": "F 53%, O 38%"}, {"frequency_cm-1": 347, "symmetry": "B2", "area_percent_of_strongest": null, "kinetic_energy_and_motion": "F 56%, O 31%"}, {"frequency_cm-1": 350, "symmetry": "A1", "area_percent_of_strongest": null, "kinetic_energy_and_motion": "F 55%, O 32%"}, {"frequency_cm-1": 360, "symmetry": "B1", "area_percent_of_strongest": null, "kinetic_energy_and_motion": "F 62%, O 31%"}, {"frequency_cm-1": 422, "symmetry": "B1", "area_percent_of_strongest": null, "kinetic_energy_and_motion": "F 94%; stretches V–F"}, {"frequency_cm-1": 426, "symmetry": "A1", "area_percent_of_strongest": null, "kinetic_energy_and_motion": "F 90%; stretches V–F"}, {"frequency_cm-1": 433, "symmetry": "B2", "area_percent_of_strongest": null, "kinetic_energy_and_motion": "F 98%; stretches V–F"}, {"frequency_cm-1": 439, "symmetry": "A2", "area_percent_of_strongest": null, "kinetic_energy_and_motion": "F 98%; stretches V–F"}, {"frequency_cm-1": 482, "symmetry": "B1", "area_percent_of_strongest": null, "kinetic_energy_and_motion": "F 72%, V 26%; stretches V–F"}, {"frequency_cm-1": 484, "symmetry": "A1", "area_percent_of_strongest": null, "kinetic_energy_and_motion": "F 77%, V 20%; stretches V–F"}, {"frequency_cm-1": 495, "symmetry": "B2", "area_percent_of_strongest": null, "kinetic_energy_and_motion": "F 70%, V 30%; stretches V–F"}, {"frequency_cm-1": 503, "symmetry": "A2", "area_percent_of_strongest": null, "kinetic_energy_and_motion": "F 69%, V 31%; stretches V–F"}, {"frequency_cm-1": 508, "symmetry": "B2", "area_percent_of_strongest": null, "kinetic_energy_and_motion": "F 59%, V 40%; stretches V–F"}, {"frequency_cm-1": 524, "symmetry": "A1", "area_percent_of_strongest": null, "kinetic_energy_and_motion": "F 67%, V 32%; stretches V–F"}, {"frequency_cm-1": 526, "symmetry": "B1", "area_percent_of_strongest": null, "kinetic_energy_and_motion": "F 64%, V 35%; stretches V–F"}, {"frequency_cm-1": 531, "symmetry": "A2", "area_percent_of_strongest": null, "kinetic_energy_and_motion": "F 76%, V 23%; stretches V–F"}, {"frequency_cm-1": 533, "symmetry": "A1", "area_percent_of_strongest": null, "kinetic_energy_and_motion": "F 60%, V 40%; stretches V–F"}, {"frequency_cm-1": 537, "symmetry": "B2", "area_percent_of_strongest": null, "kinetic_energy_and_motion": "F 78%, V 21%; stretches V–F"}, {"frequency_cm-1": 537, "symmetry": "B1", "area_percent_of_strongest": null, "kinetic_energy_and_motion": "F 63%, V 36%; stretches V–F"}, {"frequency_cm-1": 580, "symmetry": "A2", "area_percent_of_strongest": null, "kinetic_energy_and_motion": "F 62%, V 36%; stretches V–F"}, {"frequency_cm-1": 987, "symmetry": "B2", "area_percent_of_strongest": null, "kinetic_energy_and_motion": "O 76%, V 23%; stretches V–O"}, {"frequency_cm-1": 1000, "symmetry": "B1", "area_percent_of_strongest": null, "kinetic_energy_and_motion": "O 76%, V 23%; stretches V–O"}, {"frequency_cm-1": 1009, "symmetry": "A1", "area_percent_of_strongest": null, "kinetic_energy_and_motion": "O 76%, V 23%; stretches V–O"}, {"frequency_cm-1": 1011, "symmetry": "A2", "area_percent_of_strongest": null, "kinetic_energy_and_motion": "O 76%, V 23%; stretches V–O"}], "optical_modes_by_where_symmetry_allows_them": {"Raman": "21A2", "Raman and infrared": "20A1 + 20B1 + 20B2"}, "mean_electronic_permittivity_in_PBEsol": null}, "ground_state": {"method": "r²SCAN+U", "program": "dft", "energy_above_hull_meV_per_atom": 15, "magnetic_order": "ferromagnetic", "kind_of_order_is_decided_in_this_method": false}, "notes_on_the_results": {"notes": ["Those differ slightly, which adds to the error of any difference between the runs, and can by itself fail a check.", "Its lines under 50 cm⁻¹ aren't counted among the strongest, in the shares or in the efficiencies. They lie close to the laser's own line, and their areas go nearly as the inverse square of an unsure frequency. As calculated, and in percent of the strongest line above 50 cm⁻¹, those areas are 33 at 31, 33 at 32 and 6 at 41 cm⁻¹.", "By the unsettled areas, the line of largest area above 50 cm⁻¹, at 1009 cm⁻¹ and of symmetry A1, has an efficiency of 224 × 10⁻⁹ per cm and steradian, and 21% of the area of all the transverse lines above 50 cm⁻¹. Together, they have 1085 × 10⁻⁹ per cm and steradian.", "In the vibration at 1009 cm⁻¹, with the largest move of an atom taken as 0.1 Å, the first-order changes of length include +0.13 Å for V–O (1.61 Å long), −0.03 to 0.00 Å for V–F (1.90 to 2.22 Å long, and changing most at 2.22) and −0.07 to −0.01 Å for Ba–O (2.80 to 3.13 Å long, and changing most at 2.80).", "For the three strongest lines above 50 cm⁻¹ by the unsettled areas, the sites with at least 15% of the kinetic energy are: O (76%) and V (23%) in the A1 line at 1009 cm⁻¹; V (36%), F3 (28%) and F1 (27%) in the A2 line at 580 cm⁻¹; O (76%) and V (23%) in the B1 line at 1000 cm⁻¹. An element's sites are numbered in the structure's order.", "With a least direct gap of only 0.95 eV in PBEsol, the Raman strengths are rough, and in our test a gap of 1.2 eV gave ZnO the wrong strongest line. They grow fast as a gap narrows, so any error in the gap shows in them, and a laser of 2.33 eV that is near the real gap, or above it, gives other strengths, by resonance.", "Polar modes are given at their transverse frequencies, with only the Raman area that is scattered within about 15 cm⁻¹ of those. Their longitudinal and oblique waves scatter at other frequencies, up to 1031 cm⁻¹, and are left out of the lines, the total and the shares.", "A separate calculation of its harmonic spectrum, by frozen waves, found no imaginary mode at its own wavevectors.", "The remaining notes are on the crystal's structure and ground state.", "The crystal lies 15 meV per atom above another structure of this formula, one built by analogy with a form of BaTiOF₄, in space group Pca2_1.", "The magnetic order is undecided, since the lowest states are too close to rank with confidence."]}, "run_times": {"this_property": ["r²SCAN+U finite-difference Γ-point phonons with their ground state (28 atoms, 40 k-points, spin-polarised): 9.6 min on 16 vCPUs (AMD EPYC).", "PBEsol single point (28 atoms, 25 k-points, spin-polarised): 40 s on 4 vCPUs (Intel Xeon).", "PBEsol DFPT Raman tensors and χ⁽²⁾ with their ground state (28 atoms, 25 k-points, 36-point k-mesh for the field's response in a reduced basis, spin-polarised): 29 min on 16 vCPUs (AMD EPYC).", "PBEsol single point, 2 runs (28 atoms, spin-polarised): 43 s (25 k-points) and 72 s (40 k-points) on 4 vCPUs (AMD EPYC).", "PBEsol single point (28 atoms, 96 k-points, spin-polarised): 62 s on 16 vCPUs (Intel Xeon).", "PBEsol DFPT permittivity and Born charges with their ground state (28 atoms, 40 k-points, 160-point k-mesh for the field's response in a reduced basis, spin-polarised): 5.0 min on 16 vCPUs (AMD EPYC).", "PBEsol single point with band energies, 2 runs (28 atoms, 96 k-points, spin-polarised): 64 s (bands at 37 k-points) and 98 s (bands at 85 k-points) on 16 vCPUs (AMD EPYC).", "Together these used 13 vCPU-hours."]}}